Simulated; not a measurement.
{"formula": "FeCoRuAl", "space_group": "F-43m", "property": "Mössbauer parameters", "of": {"nucleus": "99Ru"}, "method": {"name": "r²SCAN", "program": "dft", "known_error": "In our tests its isomer shifts missed 11 measured ones by 0.06 mm/s on average, of a range of 1.9."}, "notes": ["The parameters are for atoms at rest. Velocities are for the γ ray of 89.4 keV.", "The hyperfine field rests on the calculated magnetic order, leaves out its orbital and dipolar parts, which can be as large, and isn't given as a value. In our tests on two oxides, with parallel spins, it was 0.9 and 2.9 times the measured one.", "The isomer shift is against Ru metal, from the density at the nucleus by a straight line that is fitted to the measured shifts of 11 sites. Four of those are complex ions, which we calculated in salts of our own choice.", "The remaining notes are on the crystal's structure and ground state.", "r²SCAN puts the magnetic metals Cr, Fe and Co too low in energy beside many of their compounds, so one that has been made can seem unstable, most of all where that element is among its competing phases.", "r²SCAN can give a metal moments that are too large, or that the real one lacks, and can choose the wrong order."], "values": {"sites": {"Ru": {"isomer_shift_mm_per_s": -0.26, "quadrupole_coupling_mm_per_s": 0, "contact_hyperfine_field_T": null}}}, "structure": {"cell": {"a": 5.831}, "sites": [["Fe", "4a", 0, 0, 0], ["Co", "4c", 0.25, 0.25, 0.25], ["Ru", "4d", 0.75, 0.75, 0.75], ["Al", "4b", 0.5, 0.5, 0.5]], "relaxed_in": "r²SCAN", "starting_structure": "a calculated one from the Open Quantum Materials Database"}, "ground_state": {"method": "r²SCAN", "program": "dft", "energy_above_hull_meV_per_atom": 103, "magnetic_order": "ferromagnetic"}, "notes_on_the_results": {"notes": ["At Ru the calculation gives a contact hyperfine field of −62.9 T, counted as positive along the crystal's net spin moment.", "By Löwdin's projections, Ru's d orbitals hold 7.67 electrons. These counts move charge from anions to cations, so they compare only between sites with like neighbours, and to about 0.03 electron."]}, "run_times": {"this_property": ["r²SCAN single point with electric field gradients (4 atoms, 27×27×27 k-mesh, spin-polarised): 77 s on 16 vCPUs (Intel Xeon).", "r²SCAN single point with electric field gradients (4 atoms, 20×20×20 k-mesh, spin-polarised): 2.7 min on 4 vCPUs (Intel Xeon).", "r²SCAN single point (4 atoms, 16×16×16 k-mesh, spin-polarised): 86 s on 4 vCPUs (Intel Xeon).", "Together these used 37 vCPU-minutes."]}}